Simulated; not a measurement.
{"formula": "CeAu4Si2", "space_group": "Cmmm", "property": "Mössbauer parameters", "of": {"nucleus": "197Au"}, "method": {"name": "r²SCAN", "program": "dft", "known_error": "Those of linear gold(I) were 11 to 38% too small, and those of square-planar gold(III) up to 1.9 mm/s off, most of all where the measured one is near zero. These runs use the DFT code's usual PAW data, as the ground state did."}, "notes": ["The hyperfine field rests on the calculated magnetic order, leaves out its orbital and dipolar parts, which can be as large, and isn't given as a value. It has hardly been tested at this nucleus, and may be several times off.", "Spin–orbit coupling is left out, which can move the gradients at and beside Ce and Au. In our tests it moved some heavy elements' by next to nothing, and Bi's in Bi₂Se₃ by over half.", "The gradients are those of the magnetic state, whose order, uneven filling of the orbitals or slight distortion can give a site a gradient or an asymmetry that the structure's symmetry forbids.", "The remaining notes are on the crystal's structure and ground state.", "r²SCAN leaves the 4f electron of trivalent Ce at the Fermi level, which can make an insulator a metal. A partly filled 4f shell has several states in r²SCAN, and a calculation can end in one that is up to 0.1 eV per atom above the lowest.", "r²SCAN can give a metal moments that are too large, or that the real one lacks, and can choose the wrong order."], "caution": "The crystal's structure or ground state is in some doubt; see the notes after the results.", "structure": {"cell": {"a": 4.385, "b": 13.661, "c": 4.396}, "sites": [["Ce", "2a", 0, 0, 0], ["Au", "4i", 0, 0.3253, 0], ["Au", "4j", 0, 0.1742, 0.5], ["Si", "4j", 0, 0.413, 0.5]], "relaxed_in": "r²SCAN", "starting_structure": "a calculated one from the Materials Project"}, "values": {"sites": {"Au1": {"isomer_shift_mm_per_s": null, "quadrupole_splitting_mm_per_s": 0.92, "Vzz_1e21_V_per_m2": 8.62, "asymmetry": 0.09, "Vzz_axis": "along a", "contact_hyperfine_field_T": null}, "Au2": {"isomer_shift_mm_per_s": null, "quadrupole_splitting_mm_per_s": -0.85, "Vzz_1e21_V_per_m2": -7.35, "asymmetry": 0.78, "Vzz_axis": "along a", "contact_hyperfine_field_T": null}}}, "ground_state": {"method": "r²SCAN", "program": "dft", "energy_above_hull_meV_per_atom": 0, "magnetic_order": "ferromagnetic", "kind_of_order_is_decided_in_this_method": false}, "notes_on_the_results": {"notes": ["The parameters are for atoms at rest. Velocities are for the γ ray of 77.3 keV. The splitting has the sign of eQVzz, for the ground level's tabulated quadrupole moment Q of +547 mb (Stone, IAEA, INDC(NDS)-0833, 2021). A site's number counts its element's sites in the structure's order.", "At Au1 the isomer shift comes out as +2.05 mm/s.", "At Au1 the calculation gives a contact hyperfine field of −4.9 T, counted as positive along the crystal's net spin moment.", "At Au2 the isomer shift comes out as +2.10 mm/s.", "At Au2 the calculation gives a contact hyperfine field of −0.1 T, counted as positive along the crystal's net spin moment.", "By Löwdin's projections in the DFT code, Au1's d orbitals hold 9.65 electrons, and dxy + dx²−y² − (dxz + dyz)/2 − dz² is −0.08, with z along the axis of Vzz; Au2's d orbitals hold 9.63 electrons, and dxy + dx²−y² − (dxz + dyz)/2 − dz² is +0.06, with z along the axis of Vzz. These counts move charge from anions to cations, so they compare only between sites with like neighbours, and to about 0.03 electron. A positive imbalance makes Vzz more positive, but uneven p orbitals, which aren't counted, often outweigh it.", "The isomer shift is against a source in Pt, from the density at the nucleus by a straight line that is fitted to the measured shifts of 12 sites. It misses those by nearly a fifth of their range, so the shift isn't given as a value.", "The remaining notes are on the crystal's structure and ground state.", "The magnetic order is undecided, since the lowest states are too close to rank with confidence."]}, "run_times": {"this_property": ["r²SCAN single point with electric field gradients (7 atoms, 3,300 k-points, spin-polarised): 2.1 min on 16 vCPUs (Intel Xeon).", "r²SCAN single point with electric field gradients on a coarser k-mesh as a check (7 atoms, 1,536 k-points, spin-polarised): 2.5 min on 4 vCPUs (Intel Xeon).", "r²SCAN single point (7 atoms, 768 k-points, spin-polarised): 55 s on 16 vCPUs (AMD EPYC).", "Together these used 58 vCPU-minutes."]}}